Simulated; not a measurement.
{"series": "The ions of Ir(CO)ₙ, in the gas", "what_changes": "the number of CO ligands, n", "about": "These values are gathered from the members' own records, and the series may have further members that aren't given here. A pair of members is compared in the methods that have both. The methods disagree on it if two put it in opposite orders, each by more than any stated margin, and it's otherwise too close to tell if one is within that margin. Signs are counted likewise. A percentage is null where the mean size is within the margin. Agreement between methods doesn't show that they're right.", "quantities": [{"quantity": "the vertical ionisation energy, in eV", "methods_and_checks": ["Single points in PySCF, in a triple-zeta basis with diffuse functions (quadruple zeta for CCSD(T)), on ωB97X-D3(BJ) structures, with a shared spin–orbit shift and, unless the value is vertical, zero-point energy. A member may never have been made. The check that follows covers only the members that are marked as within it. On 24 measured vertical ionisation energies of transition metals' compounds (d⁰ and d¹⁰ halides and oxides, metallocenes and two carbonyls), ωB97M-V is off by a mean of 0.22 eV (2.3%), which passes the limit of 5% that was set beforehand, as do its trends."], "members": [{"member": "Ir(CO)", "ωB97M-V": 8.54, "PBE0-D3(BJ)": 8.62, "r²SCAN-D4": 8.72, "B2GP-PLYP-D3(BJ)": 8.8, "CCSD(T)": 8.74}, {"member": "Ir(CO)2", "ωB97M-V": 8.36, "PBE0-D3(BJ)": 8.45, "r²SCAN-D4": 8.56, "B2GP-PLYP-D3(BJ)": 8.61, "CCSD(T)": 8.52}, {"member": "Ir(CO)3", "ωB97M-V": 7.88, "PBE0-D3(BJ)": 8.08, "r²SCAN-D4": 8.19, "B2GP-PLYP-D3(BJ)": 8.05, "CCSD(T)": 7.89}, {"member": "Ir(CO)4", "ωB97M-V": 7.21, "PBE0-D3(BJ)": 7.41, "r²SCAN-D4": 7.51, "B2GP-PLYP-D3(BJ)": 7.25}], "agreement": {"margin": 0.05, "all methods": {"on_each_member's_sign": {"agree": 4, "disagree": 0}, "on_each_pair's_order": {"agree": 6, "disagree": 0}}, "PBE0-D3(BJ) against ωB97M-V": {"on_each_member's_sign": {"agree": 4, "disagree": 0}, "on_each_pair's_order": {"agree": 6, "disagree": 0}, "mean_difference": 0.143, "mean_absolute_difference_as_percent_of_the_mean_size": 1.8, "mean_absolute_difference_in_changes_between_members_as_percent_of_their_mean_size": 10.5}, "r²SCAN-D4 against ωB97M-V": {"on_each_member's_sign": {"agree": 4, "disagree": 0}, "on_each_pair's_order": {"agree": 6, "disagree": 0}, "mean_difference": 0.248, "mean_absolute_difference_as_percent_of_the_mean_size": 3.1, "mean_absolute_difference_in_changes_between_members_as_percent_of_their_mean_size": 11.0}, "B2GP-PLYP-D3(BJ) against ωB97M-V": {"on_each_member's_sign": {"agree": 4, "disagree": 0}, "on_each_pair's_order": {"agree": 6, "disagree": 0}, "mean_difference": 0.18, "mean_absolute_difference_as_percent_of_the_mean_size": 2.3, "mean_absolute_difference_in_changes_between_members_as_percent_of_their_mean_size": 16.6}, "CCSD(T) against ωB97M-V": {"on_each_member's_sign": {"agree": 3, "disagree": 0}, "on_each_pair's_order": {"agree": 3, "disagree": 0}, "mean_difference": 0.123, "mean_absolute_difference_as_percent_of_the_mean_size": 1.5, "mean_absolute_difference_in_changes_between_members_as_percent_of_their_mean_size": 28.8}}}, {"quantity": "the adiabatic ionisation energy, in eV", "methods_and_checks": ["Single points in PySCF, in a triple-zeta basis with diffuse functions (quadruple zeta for CCSD(T)), on ωB97X-D3(BJ) structures, with a shared spin–orbit shift and, unless the value is vertical, zero-point energy. A member may never have been made. Each ion has the lowest form that any start reached. Other isomers weren't searched for, and may lie lower. The check that follows covers only the members that are marked as within it. On 23 measured adiabatic ionisation energies of transition metals' compounds (small oxides, carbonyls, Cp compounds and three monofluorides), ωB97M-V is off by a mean of 0.22 eV (2.9%), which passes the limit of 5% that was set beforehand, as do its trends."], "members": [{"member": "Ir(CO)", "ωB97M-V": 8.41, "PBE0-D3(BJ)": 8.57, "r²SCAN-D4": 8.73, "B2GP-PLYP-D3(BJ)": 8.76, "CCSD(T)": 8.68}, {"member": "Ir(CO)2", "note": "With the spin–orbit shift, which the relaxation lacks, the relaxed Ir(CO)2⁺ is 0.09 eV higher than at the neutral's structure, so it may not be the lowest form. The triplet of Ir(CO)2⁺ lies too close to its singlet to be sure of its spin.", "ωB97M-V": 8.48, "PBE0-D3(BJ)": 8.45, "r²SCAN-D4": 8.51, "B2GP-PLYP-D3(BJ)": 8.52, "CCSD(T)": 8.44}, {"member": "Ir(CO)3", "ωB97M-V": 7.53, "PBE0-D3(BJ)": 7.77, "r²SCAN-D4": 7.95, "B2GP-PLYP-D3(BJ)": 7.75, "CCSD(T)": 7.6}, {"member": "Ir(CO)4", "ωB97M-V": 6.68, "PBE0-D3(BJ)": 6.99, "r²SCAN-D4": 7.2, "B2GP-PLYP-D3(BJ)": 6.83}], "agreement": {"margin": 0.05, "all methods": {"on_each_member's_sign": {"agree": 4, "disagree": 0}, "on_each_pair's_order": {"agree": 5, "disagree": 1}}, "PBE0-D3(BJ) against ωB97M-V": {"on_each_member's_sign": {"agree": 4, "disagree": 0}, "on_each_pair's_order": {"agree": 5, "disagree": 1}, "mean_difference": 0.17, "mean_absolute_difference_as_percent_of_the_mean_size": 2.4, "mean_absolute_difference_in_changes_between_members_as_percent_of_their_mean_size": 17.5}, "r²SCAN-D4 against ωB97M-V": {"on_each_member's_sign": {"agree": 4, "disagree": 0}, "on_each_pair's_order": {"agree": 5, "disagree": 1}, "mean_difference": 0.323, "mean_absolute_difference_as_percent_of_the_mean_size": 4.1, "mean_absolute_difference_in_changes_between_members_as_percent_of_their_mean_size": 25.0}, "B2GP-PLYP-D3(BJ) against ωB97M-V": {"on_each_member's_sign": {"agree": 4, "disagree": 0}, "on_each_pair's_order": {"agree": 5, "disagree": 1}, "mean_difference": 0.19, "mean_absolute_difference_as_percent_of_the_mean_size": 2.4, "mean_absolute_difference_in_changes_between_members_as_percent_of_their_mean_size": 15.9}, "CCSD(T) against ωB97M-V": {"on_each_member's_sign": {"agree": 3, "disagree": 0}, "on_each_pair's_order": {"agree": 2, "disagree": 1}, "mean_difference": 0.1, "mean_absolute_difference_as_percent_of_the_mean_size": 1.6, "mean_absolute_difference_in_changes_between_members_as_percent_of_their_mean_size": 32.6}}}, {"quantity": "the adiabatic electron affinity, in eV", "methods_and_checks": ["Single points in PySCF, in a triple-zeta basis with diffuse functions (quadruple zeta for CCSD(T)), on ωB97X-D3(BJ) structures, with a shared spin–orbit shift and, unless the value is vertical, zero-point energy. A member may never have been made. Each ion has the lowest form that any start reached. Other isomers weren't searched for, and may lie lower. The check that follows covers only the members that are marked as within it. On 36 measured adiabatic electron affinities of transition metals' compounds (mostly oxides and carbonyls, with only two halides), ωB97M-V is off by a mean of 0.20 eV (9.8%), which passes the limit of 12% that was set beforehand, as do its trends."], "members": [{"member": "Ir(CO)", "note": "ωB97M-V is 0.55 eV from CCSD(T) for this value, so the main value is unsure. The spin–orbit shift, which is only rough for a transition metal's ions, is 0.35 eV for this value.", "ωB97M-V": 0.89, "PBE0-D3(BJ)": 1.19, "r²SCAN-D4": 1.28, "B2GP-PLYP-D3(BJ)": 1.48, "CCSD(T)": 1.44}, {"member": "Ir(CO)2", "note": "ωB97M-V is 0.53 eV from CCSD(T) for this value, so the main value is unsure.", "ωB97M-V": 1.62, "PBE0-D3(BJ)": 2.04, "r²SCAN-D4": 2.26, "B2GP-PLYP-D3(BJ)": 2.37, "CCSD(T)": 2.15}, {"member": "Ir(CO)3", "ωB97M-V": 2.43, "PBE0-D3(BJ)": 2.59, "r²SCAN-D4": 2.71, "B2GP-PLYP-D3(BJ)": 2.78, "CCSD(T)": 2.61}, {"member": "Ir(CO)4", "ωB97M-V": 2.8, "PBE0-D3(BJ)": 2.91, "r²SCAN-D4": 3.05, "B2GP-PLYP-D3(BJ)": 3.17}], "agreement": {"margin": 0.05, "all methods": {"on_each_member's_sign": {"agree": 4, "disagree": 0}, "on_each_pair's_order": {"agree": 6, "disagree": 0}}, "PBE0-D3(BJ) against ωB97M-V": {"on_each_member's_sign": {"agree": 4, "disagree": 0}, "on_each_pair's_order": {"agree": 6, "disagree": 0}, "mean_difference": 0.247, "mean_absolute_difference_as_percent_of_the_mean_size": 12.8, "mean_absolute_difference_in_changes_between_members_as_percent_of_their_mean_size": 16.4}, "r²SCAN-D4 against ωB97M-V": {"on_each_member's_sign": {"agree": 4, "disagree": 0}, "on_each_pair's_order": {"agree": 6, "disagree": 0}, "mean_difference": 0.39, "mean_absolute_difference_as_percent_of_the_mean_size": 20.2, "mean_absolute_difference_in_changes_between_members_as_percent_of_their_mean_size": 19.6}, "B2GP-PLYP-D3(BJ) against ωB97M-V": {"on_each_member's_sign": {"agree": 4, "disagree": 0}, "on_each_pair's_order": {"agree": 6, "disagree": 0}, "mean_difference": 0.515, "mean_absolute_difference_as_percent_of_the_mean_size": 26.6, "mean_absolute_difference_in_changes_between_members_as_percent_of_their_mean_size": 21.7}, "CCSD(T) against ωB97M-V": {"on_each_member's_sign": {"agree": 3, "disagree": 0}, "on_each_pair's_order": {"agree": 3, "disagree": 0}, "mean_difference": 0.42, "mean_absolute_difference_as_percent_of_the_mean_size": 25.5, "mean_absolute_difference_in_changes_between_members_as_percent_of_their_mean_size": 24.0}}}, {"quantity": "the peak of the total cross section for ionisation by electrons, in Å²", "methods_and_checks": ["The binary-encounter-Bethe (BEB) model, on PySCF's Hartree–Fock orbitals with its threshold moved to DFT's ionisation energy, or on G₀W₀'s levels from ωB97X-D3(BJ). Both have core potentials beyond Ne. On 1 measured peak cross section of a transition metal's compound, BEB on Hartree–Fock's levels is off by 0.30 Å² (2.0%), but that is too few to judge."], "members": [{"member": "Ir(CO)", "BEB on Hartree–Fock's levels": 8.94, "BEB on G₀W₀'s levels": 10.6}, {"member": "Ir(CO)2", "BEB on Hartree–Fock's levels": 11.1, "BEB on G₀W₀'s levels": 13.3}, {"member": "Ir(CO)3", "BEB on Hartree–Fock's levels": 13.1, "BEB on G₀W₀'s levels": 15.7}, {"member": "Ir(CO)4", "BEB on Hartree–Fock's levels": 14.9, "BEB on G₀W₀'s levels": 18.1}], "agreement": {"BEB on G₀W₀'s levels against BEB on Hartree–Fock's levels": {"on_each_member's_sign": {"agree": 4, "disagree": 0}, "on_each_pair's_order": {"agree": 6, "disagree": 0}, "mean_difference": 2.42, "mean_absolute_difference_as_percent_of_the_mean_size": 20.1, "mean_absolute_difference_in_changes_between_members_as_percent_of_their_mean_size": 25.3}}}, {"quantity": "the mean static electronic polarisability, in Å³", "methods_and_checks": ["ωB97M-V without its VV10 term, in PySCF, with all electrons in x2c-TZVPPall and diffuse functions. The polarisability is the electronic part alone, from the dipole in small static fields. The check that follows covers only the members that are marked as within it. On 16 measured polarisabilities (of hydrides, halides, three metallocenes and OsO4), ωB97M-V is off by a mean of 0.31 Å³ (3.6%), which passes the limit of 6% that was set beforehand, as do its trends."], "members": [{"member": "Ir(CO)", "ωB97M-V": 8.48}, {"member": "Ir(CO)2", "ωB97M-V": 11.4}, {"member": "Ir(CO)3", "ωB97M-V": 13.1}, {"member": "Ir(CO)4", "ωB97M-V": 15.4}]}]}